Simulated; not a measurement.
{"material": "amorphous Hf₅₅Al₂₅Si₁₃Ti₇ oxide", "family": "amorphous high-κ oxides", "design": {"base": "Hf", "second": "Al", "second_percent": 25, "third": "Si", "third_percent": 13, "fourth": "Ti", "fourth_percent": 7, "nitrogen": 0}, "nominal_atomic_percent": {"Al": 8.7, "Hf": 19.13, "O": 65.22, "Si": 4.52, "Ti": 2.43}, "method": "One cell of this glass, which learned potentials quenched from the melt and DFT then relaxed. One cell's values scatter about the glass's. Springs kept the hot anions from pairing. So fast a quench leaves more disorder than a real glass has, and the composition may really crystallise or unmix. VASP then calculated the cells in r²SCAN+rVV10 at one k-point, without spin. A cell counts as relaxed if no force is over 0.15 eV/Å. A learned potential proposes how the ions follow a strain or a field, and directions in which it slides are pinned. That can leave one cell's modulus a fifth too high. The moduli are Voigt's averages, an upper bound. Neighbours are counted within 1.32 times the cation's usual distance to its three nearest anions, and their means are over the cations. The mean bond length averages each kind of bond's median. The formation energy is from the elements' crystals and molecules, whose runs had their own cutoff and k-meshes, with no correction. The electrons' responses are plain r²SCAN's. The spectrum is of independent electrons on a finer mesh, with the empty bands raised by HSE06's shift. Tauc's line is fitted where α is 30,000 to 200,000 per cm, and no gap is given where it ends well below the cells' lowest transitions. The index is at 633 nm, from ε∞ in a finite field, with that spectrum's dispersion.", "check_against_measurements": {"summary": "Against measurements on dense films and bulk glasses of oxides and oxynitrides, this method's mean error, and its root-mean-square error in a change, were: density 1% low and 5% (45 cases); Young's modulus 18% low and 21% (29 cases); index 1% high and 3% (34 cases); dielectric constant κ 3% low and 37% (76 cases); Tauc gap 13% low and 23% (31 cases, and 1 with no value). Over amorphous materials of all sorts, they were 1% high and 2% for 50 bond lengths, and 1% high and 13% for 53 coordination numbers. No formation energy or thermal conductivity was compared.", "properties": {"density": {"bar": "met", "least_change_taken_as_resolved": "12%"}, "Young's modulus": {"bar": "missed, with an error in a change of 21% (23% among films), against a bar of 11% and 64% for predicting no change", "least_change_taken_as_resolved": "26%"}, "refractive index": {"bar": "missed, with an error in a change of 4.1% among films, against a bar of 3.5% and 19% for predicting no change", "least_change_taken_as_resolved": "7%"}, "dielectric constant κ": {"bar": "missed, with an error in a change of 37% (45% among films), against a bar of 15% and 90% for predicting no change", "least_change_taken_as_resolved": "57%"}, "Tauc gap": {"bar": "missed, with an error in a change of 23%, against a bar of 9% and 39% for predicting no change", "least_change_taken_as_resolved": "26%"}, "mean bond length": {"bar": "missed, with an error in a change of 2.7% among films, against a bar of 2% and 22% for predicting no change", "least_change_taken_as_resolved": "4%"}, "mean coordination number": {"bar": "missed, with an error in a change of 13% (15% among films), against a bar of 10% and 69% for predicting no change", "least_change_taken_as_resolved": "17%"}}}, "atoms_in_the_cell": {"Al": 8, "Hf": 19, "O": 64, "Si": 5, "Ti": 2}, "density_g_per_cm3": 6.761, "youngs_modulus_gpa": 126.589, "mean_coordination": 5.559, "mean_bond_length_angstrom": 1.978, "formation_energy_ev_per_atom": -3.454, "static_dielectric_constant": 14.007, "refractive_index": 1.93, "tauc_gap_ev": 4.868, "bulk_modulus_gpa": 96.641, "shear_modulus_gpa": 49.384, "electronic_dielectric_constant": 3.632, "hse06_gap_between_levels_at_gamma_ev": 4.766, "failures": [], "structure_from_the_learned_potential": {"cubic_cell_side_angstrom": 10.631, "positions_angstrom": {"Al": [[6.89, 9.231, 3.372], [1.07, 4.167, 0.66], [3.975, 4.651, 5.94], [5.968, 3.321, 7.39], [6.331, 6.328, 7.616], [9.337, 10.544, 4.349], [5.356, 4.192, 2.979], [1.519, 6.094, 9.457]], "Hf": [[7.613, 1.709, 2.655], [1.16, 1.057, 5.127], [4.355, 0.876, 2.774], [9.666, 1.96, 9.828], [9.307, 4.61, 7.548], [4.318, 0.932, 7.707], [7.21, 4.137, 10.529], [2.109, 0.87, 0.123], [8.238, 8.207, 6.409], [8.078, 1.328, 6.57], [4.028, 3.66, 10.42], [4.649, 7.887, 2.102], [10.078, 6.47, 1.839], [1.505, 6.46, 5.726], [4.454, 8.195, 5.825], [1.932, 3.186, 7.643], [7.265, 7.593, 0.131], [10.575, 3.896, 4.126], [1.902, 9.133, 3.194]], "O": [[4.706, 5.884, 2.409], [0.525, 5.889, 0.242], [8.526, 3.506, 3.354], [1.433, 5.484, 4.042], [5.568, 4.931, 6.821], [7.864, 3.36, 6.964], [8.137, 6.239, 7.247], [7.935, 1.116, 4.589], [9.212, 5.942, 3.661], [10.36, 7.708, 6.038], [9.182, 7.953, 0.682], [3.624, 1.771, 1.149], [8.19, 9.083, 4.577], [5.589, 3.898, 1.142], [5.258, 8.652, 4.008], [9.427, 0.132, 0.135], [0.141, 4.445, 2.156], [2.34, 8.32, 5.035], [7.346, 9.992, 7.153], [2.934, 10.346, 9.223], [1.411, 2.993, 5.545], [6.235, 0.077, 2.615], [0.446, 6.497, 8.114], [10.378, 4.93, 5.925], [8.982, 3.993, 9.555], [0.258, 8.1, 2.514], [10.522, 1.931, 3.831], [5.058, 7.748, 0.095], [8.808, 10.51, 2.588], [6.769, 8.058, 2.048], [4.204, 9.962, 6.617], [7.28, 9.188, 9.729], [6.936, 6.024, 9.51], [9.89, 0.483, 6.075], [2.731, 4.375, 1.387], [2.807, 0.534, 4.005], [2.057, 0.916, 7.081], [3.901, 4.176, 4.098], [2.725, 7.294, 2.497], [5.616, 0.348, 9.065], [4.293, 5.448, 9.749], [3.15, 2.224, 9.186], [8.082, 2.412, 0.754], [10.572, 2.907, 8.024], [5.863, 3.34, 9.199], [6.043, 1.65, 6.792], [5.744, 2.42, 3.171], [2.399, 5.026, 6.926], [1.142, 10.255, 1.365], [1.26, 9.002, 7.698], [3.672, 9.696, 2.024], [9.271, 8.567, 8.168], [4.851, 7.35, 8.068], [0.616, 0.591, 9.2], [8.157, 1.07, 8.701], [0.734, 2.426, 0.346], [6.366, 7.561, 6.219], [6.591, 5.101, 3.81], [1.902, 4.353, 9.517], [3.987, 2.99, 6.884], [0.382, 10.047, 4.115], [8.014, 5.483, 1.463], [3.663, 6.359, 5.421], [2.631, 7.391, 9.611]], "Si": [[4.185, 7.039, 9.512], [0.001, 8.004, 7.63], [7.08, 10.424, 8.748], [7.993, 5.038, 3.116], [1.642, 10.447, 8.242]], "Ti": [[9.937, 9.671, 1.342], [2.985, 5.435, 2.906]]}}, "structure_relaxed_by_dft": {"cubic_cell_side_angstrom": 10.613, "positions_angstrom": {"Al": [[6.884, 9.212, 3.365], [1.069, 4.151, 0.656], [3.955, 4.633, 5.935], [5.968, 3.318, 7.372], [6.321, 6.322, 7.583], [9.327, 10.557, 4.336], [5.339, 4.192, 2.979], [1.521, 6.07, 9.432]], "Hf": [[7.608, 1.709, 2.653], [1.157, 1.045, 5.118], [4.358, 0.878, 2.762], [9.663, 1.962, 9.82], [9.298, 4.628, 7.558], [4.315, 0.935, 7.699], [7.207, 4.125, 10.51], [2.121, 0.849, 0.128], [8.216, 8.214, 6.393], [8.078, 1.339, 6.574], [4.036, 3.629, 10.401], [4.651, 7.876, 2.094], [10.076, 6.458, 1.84], [1.492, 6.446, 5.718], [4.436, 8.183, 5.808], [1.912, 3.164, 7.628], [7.261, 7.561, 0.127], [10.545, 3.881, 4.116], [1.904, 9.13, 3.176]], "O": [[4.691, 5.875, 2.407], [0.551, 5.886, 0.253], [8.501, 3.508, 3.351], [1.414, 5.485, 4.022], [5.554, 4.921, 6.802], [7.853, 3.367, 6.978], [8.126, 6.241, 7.231], [7.921, 1.137, 4.592], [9.205, 5.936, 3.658], [10.34, 7.694, 6.028], [9.175, 7.927, 0.678], [3.625, 1.781, 1.139], [8.179, 9.091, 4.571], [5.589, 3.904, 1.142], [5.249, 8.64, 3.994], [9.42, 0.128, 0.13], [0.136, 4.417, 2.147], [2.337, 8.31, 5.02], [7.337, 9.989, 7.156], [2.94, 10.31, 9.207], [1.404, 2.984, 5.52], [6.233, 0.076, 2.613], [0.417, 6.465, 8.108], [10.353, 4.908, 5.913], [9.005, 4.015, 9.56], [0.267, 8.087, 2.51], [10.467, 1.906, 3.825], [5.058, 7.714, 0.091], [8.789, 10.502, 2.577], [6.763, 8.042, 2.041], [4.206, 9.948, 6.605], [7.267, 9.178, 9.734], [6.922, 6.003, 9.475], [9.881, 0.472, 6.072], [2.731, 4.365, 1.378], [2.803, 0.539, 3.986], [2.057, 0.902, 7.065], [3.882, 4.176, 4.093], [2.724, 7.288, 2.496], [5.606, 0.371, 9.081], [4.26, 5.427, 9.72], [3.144, 2.205, 9.159], [8.084, 2.412, 0.751], [10.53, 2.875, 7.989], [5.855, 3.331, 9.181], [6.04, 1.644, 6.784], [5.727, 2.423, 3.162], [2.374, 5.008, 6.919], [1.138, 10.235, 1.372], [1.262, 8.964, 7.691], [3.67, 9.686, 1.999], [9.247, 8.557, 8.167], [4.843, 7.34, 8.042], [0.625, 0.587, 9.186], [8.146, 1.083, 8.705], [0.75, 2.41, 0.353], [6.357, 7.559, 6.189], [6.573, 5.107, 3.82], [1.87, 4.323, 9.489], [3.969, 2.979, 6.864], [0.38, 10.03, 4.097], [7.996, 5.476, 1.458], [3.639, 6.345, 5.429], [2.621, 7.381, 9.58]], "Si": [[4.177, 7.02, 9.487], [10.602, 7.983, 7.625], [7.069, 10.419, 8.756], [7.972, 5.045, 3.116], [1.645, 10.413, 8.227]], "Ti": [[9.917, 9.644, 1.34], [2.964, 5.435, 2.893]]}}, "run_times": ["melt and quench on the learned potential PET-MAD-S 1.6 (with VASP's single points, to correct its pressure), 6 runs (98 to 103 atoms): 6,176 to 6,814 s each on 4 vCPUs (AMD EPYC).", "r²SCAN+rVV10 relaxation in VASP, 6 runs (98 to 103 atoms): 300 to 1,279 s each on 16 vCPUs (AMD EPYC, Intel Xeon).", "r²SCAN response to a field in VASP, 4 runs (98 to 103 atoms): 1,317 to 3,556 s each on 16 vCPUs (AMD EPYC).", "r²SCAN+rVV10 force constants in VASP, 4 runs (98 to 103 atoms): 491 to 1,099 s each on 16 vCPUs (AMD EPYC, Intel Xeon).", "r²SCAN+rVV10 elastic constants in VASP, 6 runs (98 to 103 atoms): 1,276 to 3,622 s each on 16 vCPUs (AMD EPYC, Intel Xeon).", "HSE06 levels in VASP, 4 runs (98 to 103 atoms): 130 to 322 s each on 16 vCPUs (AMD EPYC, Intel Xeon).", "r²SCAN optical spectrum in VASP, 4 runs (98 to 103 atoms): 490 to 988 s each on 16 vCPUs (AMD EPYC, Intel Xeon)."]}